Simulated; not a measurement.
{"step": "Ir(cod)(Cp)* → Ir(cyclo[CCHCHCHCH])(cod)* + H*", "abbreviations": {"cod": "1,5-cyclooctadiene, C8H12", "Cp": "cyclopentadienyl, C5H5"}, "face": "Ir(211)", "about": "Part of a network of reactions for the thermal atomic layer deposition of Ir on itself. The slab was cut from the crystal at rev-vdW-DF2's lattice (a = 3.859 Å), and is 8.5 Å thick, with its lowest 50% of atoms held. It has (111) terraces three atoms wide, between (100) steps. In rev-vdW-DF2's tests of this slab with Cl, CO and an adatom, a finer k-mesh than the energies' moved an energy of adsorption by up to 0.008 eV (0.4%), a wider cell (where the site was the same) by 0.009 eV (0.5%), and more held layers by 0.02 eV (1.2%), where the percentages are of those energies' mean size.", "method": "Plane-wave PAW DFT in our DFT code. rev-vdW-DF2 made the structures and vibrations, from starts that learned potentials proposed, and r²SCAN+rVV10, optB88-vdW and RPBE are single points on those structures. optB88-vdW is close kin to rev-vdW-DF2, so their agreement shows little, and RPBE has no dispersion, so it binds large fragments too weakly. A star marks what is adsorbed. Each fragment is alone in its cell on a clean face, where a film that grows is crowded and rough. Energies are electronic, with no zero-point energy unless they say so. The slab is Ir120, with its lowest 60 atoms held, in a cell of 1.82 nm² by 27.5 Å, with a dipole correction. Its k-mesh is 2×2 shifted for structures and 2×2 shifted for energies, which are extrapolated from a Gaussian smearing of 0.2 eV. Each energy had a search for lower electronic states. rev-vdW-DF2's also tested for a magnet, and the other methods have spin only where it found one. Wavenumbers are with the slab held still, so by the reduced mass the stretch of a bond to one of its atoms is too low, by up to about half where that atom is much the lighter. Reactants and products are each at their lowest found, and apart, from runs that aren't among those timed here. For a metal complex that any cycle doses, a whole silane, H2, O2, O3 and N2O, that is only among the forms in which it lands from the gas. Free molecules and solids were relaxed in rev-vdW-DF2 too, in cells and meshes of their own, and each method has one cutoff for them and the slab. Atoms count as bonded within 1.22 times the sum of their covalent radii plus 0.1 Å, and hollows of different stacking aren't told apart.", "search": "The learned potential PET-MAD began 54 scans and 120 guesses with the bonds half made, and refined the lowest, which it also tried at 72 other places. Another learned potential climbed from 32 copies of the lowest tops. A second search began from a low pose of Ir(cod)(Cp)* that DFT had relaxed. DFT tried 1 of the lowest paths, and a lower one may exist. Moves between sites and conformers are taken to be faster than the step. One calculator jumped between all these structures, which is the likely cause of any warning on its trajectory's energy. This is a second and harder search, whose top is given in place of the first one's.", "known_errors": ["Against 15 barriers of small molecules on Ru, Rh, Ir and NiAl, derived from measurements (three are those of functionals that match molecular beams, one of them RPBE), the mean absolute error was 0.41 eV (46% of the mean size) in rev-vdW-DF2, 0.50 (55%) in r²SCAN+rVV10, 0.35 (39%) in optB88-vdW and 0.16 (18%) in RPBE. On average rev-vdW-DF2 put the 7 from the gas 0.56 eV (77%) too low, the 5 splittings on the surface 0.29 eV (31%) too low and the 3 recombinations 0.28 eV (22%) too high. In rev-vdW-DF2, 29 differences between them of over 0.2 eV (0.87 on average) were 58% off, and 86% had the right sign. So rev-vdW-DF2 missed our pass mark (0.2 eV and 25%, with differences under 50% off and 85% right in sign). RPBE met it. Trends between faces are barely tested. No measured case had a halogen, a precursor or a large ligand, or was on Mo or a silicide.", "In all 26 whole reactions that were checked against tabulated enthalpies (of metal halides, carbonyls and RuO₄), all four methods put the way from the gaseous precursor to the film too far uphill, by a mean 1.6 to 1.9 eV a molecule (47% to 57% of the mean size). Their spread doesn't show this error, and how it's shared among the steps is unknown.", "A random 162 steps were searched again on PET-MAD alone, about three times as hard and from another seed. In rev-vdW-DF2 its top was over 0.1 eV lower (about 14% of a typical barrier) in 24, and that much higher in 11. Only 10 of the lower ones were converged saddles that lead to the products, and those were at most 0.5 eV lower.", "As a test of the program alone, VASP made r²SCAN+rVV10 single points on the same structures for 1099 steps of smaller fragments without spin. Its barriers differed from our DFT code's by a mean 0.004 eV (0.6% of their mean size), and by at most 0.03."], "outcome": "The top is a saddle that was converged on DFT's forces, with a negative curvature along its mode. DFT relaxations from its two sides gave the structures before and after it. Those could stop at 0.05 eV/Å, so either may be a shelf and no true minimum.", "top_above_the_reactants_eV": {"rev-vdW-DF2": 0.65, "r²SCAN+rVV10": 0.66, "optB88-vdW": 0.72, "RPBE": 0.61, "range": "0.11 eV, 17% of their mean size (0.07 eV without RPBE)"}, "top_above_the_free_molecule_eV": {"rev-vdW-DF2": -3.59, "r²SCAN+rVV10": -4.28, "optB88-vdW": -3.33, "RPBE": -0.24, "range": "4.04 eV, 141% of their mean size (0.95 eV without RPBE)", "signs": "agree"}, "reaction_energy_eV": {"rev-vdW-DF2": -1.23, "r²SCAN+rVV10": -1.32, "optB88-vdW": -1.2, "RPBE": -1.69, "range": "0.49 eV, 36% of their mean size (0.12 eV without RPBE)", "signs": "agree"}, "rates": {"about": "By transition-state theory, at kT/h over the highest in free energy of the top and the two sides, with no tunnelling, diffusion or count of equivalent paths. Where two fragments meet, a constant is per site, and is to be multiplied by both coverages. The adsorbate's atoms vibrate harmonically on a rigid slab, with imaginary modes and those under 50 cm⁻¹ raised to that, which understates the entropy of what is loosely bound.", "°C": [200, 300, 400], "forward": {"rev-vdW-DF2_zero_point_change_to_the_top_eV": -0.16, "rev-vdW-DF2_prefactor_over_the_top_at_300_°C_per_s": "1.2e+13", "log10_rate_constant_per_s": {"rev-vdW-DF2": [7.7, 8.7, 9.4], "r²SCAN+rVV10": [7.6, 8.7, 9.4], "optB88-vdW": [6.9, 8.1, 8.9], "RPBE": [8.1, 9.1, 9.7], "range": [1.2, 1.0, 0.8], "range_without_RPBE": [0.8, 0.6, 0.5]}}, "backward": {"rev-vdW-DF2_zero_point_change_to_the_top_eV": -0.01, "rev-vdW-DF2_prefactor_over_the_top_at_300_°C_per_s": "1.9e+12", "log10_rate_constant_per_s": {"rev-vdW-DF2": [-7.6, -4.1, -1.7], "r²SCAN+rVV10": [-8.7, -5.0, -2.4], "optB88-vdW": [-8.2, -4.6, -2.1], "RPBE": [-12.1, -7.8, -4.8], "range": [4.5, 3.7, 3.1], "range_without_RPBE": [1.1, 0.9, 0.7]}}, "from_the_gas": {"about": "Of an ideal gas that is trapped at every collision, and then either leaves or takes this step, on 15 sites a nm².", "collisions_per_site_and_s_at_10_Pa": [4200.0, 3800.0, 3500.0], "log10_chance_per_collision": {"rev-vdW-DF2": [0.0, 0.0, 0.0], "r²SCAN+rVV10": [0.0, 0.0, 0.0], "optB88-vdW": [0.0, 0.0, 0.0], "RPBE": [-2.6, -3.3, -3.7], "range": [2.6, 3.3, 3.7], "range_without_RPBE": [0.0, 0.0, 0.0]}}}, "in_rev-vdW-DF2": {"apart": {"Ir(cod)(Cp)*": "Ir to 5 Ir; C to 1 Ir (×5)", "Ir(cyclo[CCHCHCHCH])(cod)*": "Ir to 5 Ir; C to 1 Ir (×7)", "H*": "H to 2 Ir"}, "along_the_path": {"before": {"eV_against_the_top_on_the_structures_mesh": -0.65, "parting_C26–H27_Å": 1.1, "bonded": "Ir to 5 Ir; C to 1 Ir (×5)"}, "top": {"eV_against_the_top_on_the_structures_mesh": 0.0, "parting_C26–H27_Å": 1.52, "bonded": "Ir to 5 Ir; C to 1 Ir (×4); C to 2 Ir; H to 1 Ir"}, "after": {"eV_against_the_top_on_the_structures_mesh": -0.79, "parting_C26–H27_Å": 4.28, "bonded": "Ir to 5 Ir; C to 1 Ir (×4); C to 2 Ir; H to 2 Ir"}}, "at_the_top": {"bonds_to_the_slab_Å": {"Ir1–Ir(s)": [2.63, 2.65, 2.79, 2.81, 2.87], "C12–Ir(s)": [2.12], "C22–Ir(s)": [2.25], "C24–Ir(s)": [2.16], "C26–Ir(s)": [2.16, 2.16], "H27–Ir(s)": [1.67], "C28–Ir(s)": [2.11]}, "own_bonds_Å": {"Ir1–C2": 2.21, "Ir1–C4": 2.23, "C2–C4": 1.42, "C4–C6": 1.51, "C6–C9": 1.54, "C9–C12": 1.52, "Ir1–C14": 2.18, "C12–C14": 1.5, "C14–C16": 1.54, "C2–C19": 1.52, "C16–C19": 1.54, "C22–C24": 1.46, "C24–C26": 1.5, "C26–C28": 1.5, "Ir1–C30": 2.25, "C22–C30": 1.52, "C28–C30": 1.52}, "bader_charge_e": -0.24, "bader_charges_e": {"Ir1": 0.3, "C2": -0.09, "C4": -0.1, "C6": 0.04, "C9": 0.04, "C12": -0.1, "C14": -0.1, "C16": 0.05, "C19": 0.05, "C22": -0.11, "C24": -0.09, "C26": -0.19, "C28": -0.09, "C30": -0.08}, "work_function_eV": {"clean": 5.53, "with_it": 4.54}, "d_band_centre_of_the_bonded_atoms_when_clean_eV": -2.14, "largest_move_of_a_slab_atom_Å": 0.21, "wavenumbers_cm-1": "762i 65 75 105 132 134 141 196 206 214 238 251 274 291 296 319 343 371 410 421 423 466 536 540 566 583 610 635 681 714 721 758 778 781 791 811 835 855 856 887 910 915 944 953 962 979 981 992 1014 1022 1038 1058 1081 1088 1100 1147 1158 1168 1180 1202 1216 1217 1238 1241 1266 1276 1289 1297 1315 1330 1340 1392 1421 1434 1447 1455 1914 2626 2856 2884 2894 2896 2907 2921 2921 2921 2933 2969 2990 2999 3014 3021 3052", "structure_Å": "Ir1 0.00 0.00 0.97; C2 0.93 0.76 2.82; H3 2.00 0.55 2.72; C4 0.44 1.87 2.10; H5 1.20 2.39 1.49; C6 -0.68 2.80 2.49; H7 -0.28 3.47 3.28; H8 -0.86 3.46 1.62; C9 -2.02 2.22 2.95; H10 -2.79 3.00 2.84; H11 -1.99 1.99 4.04; C12 -2.47 0.97 2.21; H13 -3.53 0.75 2.43; C14 -1.59 -0.23 2.44; H15 -2.20 -1.14 2.17; C16 -1.04 -0.47 3.86; H17 -0.87 -1.54 3.99; H18 -1.82 -0.20 4.59; C19 0.27 0.30 4.11; H20 0.97 -0.33 4.69; H21 0.09 1.19 4.74; C22 -0.24 -3.21 1.82; H23 -0.94 -3.27 2.65; C24 0.46 -4.41 1.39; H25 0.46 -5.36 1.94; C26 1.69 -3.94 0.65; H27 2.82 -4.87 1.06; C28 1.98 -2.54 1.13; H29 2.81 -2.49 1.86; C30 0.69 -2.00 1.74; H31 0.89 -1.71 2.78; Ir(s) 0.39 -1.09 -1.39; Ir(s) -0.16 1.58 -1.32; Ir(s) 2.27 0.66 -0.65; Ir(s) -2.42 1.12 0.10; Ir(s) -1.90 -1.58 -0.01; Ir(s) -1.25 -4.23 0.09; Ir(s) 0.94 -3.77 -1.36; Ir(s) 3.34 -4.70 -0.52; Ir(s) 2.86 -1.94 -0.68"}}, "notes": ["Whatever has over nine atoms other than H is in a wider cell than the rest. Each energy is taken against its own cell's clean slab."], "doubts": ["Some of these results are doubtful; see the notes after them."], "notes_on_the_results": {"doubts": ["Ir(cod)(Cp)* has a ring that lies on the slab, and holds its Ir by only one carbon, so it's well on the way to splitting.", "Ir(cyclo[CCHCHCHCH])(cod)* has a ring that lies on the slab, and holds its Ir by only one carbon, so it's well on the way to splitting."]}, "run_times": ["a search for a fragment's poses with the learned potential PET-MAD (151 atoms): 9,591 s on 16 vCPUs (Intel Xeon Platinum 8488C).", "a search for a step's saddles with the learned potential PET-MAD, 2 runs (151 atoms): 3,549 to 7,676 s each on 16 vCPUs (AMD EPYC 9755, Intel Xeon 6975P-C).", "rev-vdW-DF2 search for a saddle and its ends in our DFT code, with the learned potential PET-MAD choosing the steps, 2 runs (151 atoms): 4,978 to 8,413 s each on 16 vCPUs (AMD EPYC 9755).", "rev-vdW-DF2 relaxation of a slab in our DFT code (120 atoms): 117 s on 16 vCPUs (AMD EPYC).", "rev-vdW-DF2 single point on a slab in our DFT code, with a search for lower electronic states, 3 runs (120 to 151 atoms): 104 to 787 s each on 16 vCPUs (AMD EPYC).", "r²SCAN+rVV10 single point on a slab in our DFT code, with a search for lower electronic states, 2 runs (120 to 151 atoms): 290 to 311 s each on 16 vCPUs (AMD EPYC).", "optB88-vdW single point on a slab in our DFT code, with a search for lower electronic states, 2 runs (120 to 151 atoms): 98 to 120 s each on 16 vCPUs (AMD EPYC).", "RPBE single point on a slab in our DFT code, with a search for lower electronic states, 2 runs (120 to 151 atoms): 76 to 109 s each on 16 vCPUs (AMD EPYC).", "searches for saddles and their ends with a learned potential, and not DFT (151 atoms): 9 s on one shared H100.", "rev-vdW-DF2 force constants of an adsorbate by finite differences in our DFT code, 6 runs (151 atoms): 1,288 to 1,718 s each on 16 vCPUs (AMD EPYC)."]}